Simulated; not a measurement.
{"formula": "Rb2PbCdCl6", "space_group": "Fm-3m", "property": "refractive index and optical absorption", "method": {"name": "r²SCAN+rVV10 by independent particles, moved to HSE06's gap, without excitons, local fields, phonons or spin–orbit coupling", "program": "dft", "known_error": "In our tests on 54 crystals with direct gaps over 1.2 eV, it missed the refractive index measured below the gap by 3% on average, while Abbe numbers were about a quarter too high, and absorption near the edge was often only half the measured."}, "notes": ["The onsets share the error of HSE06's gap. In our tests on ten halides of Tl or Pb, HSE06 without spin–orbit coupling missed the measured gap by 0.3 eV on average, either way.", "In our tests on five halides of Tl or Pb, HSE06's gap with the coupling was 0.4 to 1.0 eV narrower than the measured one.", "Coordinates of k are in the reciprocal axes of the conventional cell.", "The remaining notes are on the crystal's structure and ground state.", "Without spin–orbit coupling, the gap in r²SCAN+rVV10 of a halide of Tl or Pb is typically about 10% too narrow.", "With spin–orbit coupling a gap in r²SCAN+rVV10 is usually too narrow, so it needn't be nearer the real one than the gap without."], "caution": "Some of these results are doubtful; see the notes after them.", "structure": {"cell": {"a": 10.778}, "sites": [["Rb", "8c", 0.25, 0.25, 0.25], ["Pb", "4a", 0, 0, 0], ["Cd", "4b", 0.5, 0.5, 0.5], ["Cl", "24e", 0.2598, 0, 0]], "relaxed_in": "r²SCAN+rVV10", "starting_structure": "a calculated one from the Alexandria database"}, "values": {"refractive_index_at_long_wavelengths": 1.81, "electronic_permittivity": 3.28, "refractive_index_at_589_nm": 1.86, "abbe_number": 21, "onset_of_direct_absorption_at_1_per_μm_eV": 4.36, "onset_above_band_gap_eV": 0.9, "onset_of_direct_absorption_at_10_per_μm_eV": 4.36, "direct_absorption_at_589_nm_per_μm": 0, "efficiency_of_an_ideal_solar_cell_0.5_μm_thick_by_direct_absorption_percent": 0.0}, "ground_state": {"method": "r²SCAN+rVV10", "program": "dft", "energy_above_hull_meV_per_atom": 56, "magnetic_order": "none"}, "notes_on_the_results": {"notes": ["Every transition is moved up by 0.54 eV, which makes the least direct gap 4.36 eV, as in HSE06. The band gap in HSE06 is 3.46 eV, and without phonons nothing is absorbed between the two.", "The transition across r²SCAN+rVV10's least direct gap, at a point near k = (0.7, 0.41, 0.34), is allowed: its Kane energy 2|p|²/m is 2.93 eV, as a mean over polarisations.", "Up to 11 eV, the mean ε₂, smoothed by 0.1 eV, has peaks of 3.0 at 4.5 eV, 4.6 at 5.8 eV, 3.1 at 6.8 eV and 3.9 at 9.7 eV.", "Spin–orbit coupling, which is left out, narrows the least direct gap by 0.28 eV, and may move the onsets by as much."]}, "run_times": {"this_property": ["HSE06 single point with band energies (10 atoms, 3×3×3 k-mesh, bands at 4 k-points): 12 s on 16 vCPUs (Intel Xeon).", "r²SCAN+rVV10 single point with independent-particle optics (10 atoms, 4×4×4 k-mesh, 102 bands, k·p interpolation between the k-points): 40 s on 4 vCPUs (Intel Xeon).", "r²SCAN+rVV10 single point with independent-particle optics (10 atoms, 4×4×4 k-mesh, 1 k-point for the optics, 27 empty bands): 24 s on 4 vCPUs (Intel Xeon).", "Together these used 7.5 vCPU-minutes."]}}